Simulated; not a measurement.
{"formula": "ZnSb", "space_group": "P-1", "property": "band gap", "method": {"name": "HSE06, without phonons or spin–orbit coupling, but for the values that name the coupling", "program": "dft", "known_error": "In our tests HSE06 closed several narrow gaps, of up to 0.3 eV, and an optical one of 0.75 eV. A zero can also be false where the real crystal has a lower symmetry."}, "caution": "The crystal's structure or ground state is in some doubt; see the notes after the results.", "values": {"band_gap_eV": 0.0, "band_gap_with_spin_orbit_eV": 0.0}, "measured": ["Measured on ZnSb (Pbca): band gap 0.56 eV (298 K, from conductivity slope or optical absorption edge, not stated which).", "Measured on ZnSb (Pbca): band gap 0.5 eV (298 K).", "Measured on ZnSb (orthorhombic, Pbca): band gap 0.5 eV (indirect)."], "structure": {"cell": {"a": 4.459, "b": 4.479, "c": 6.318, "alpha": 107.92, "beta": 91.11, "gamma": 119.16}, "sites": [["Zn", "2i", 0.2132, 0.0679, 0.1856], ["Sb", "2i", 0.1009, 0.5434, 0.7299]], "relaxed_in": "r²SCAN+rVV10", "starting_structure": "a calculated one from the Alexandria database"}, "ground_state": {"method": "r²SCAN+rVV10", "program": "dft", "energy_above_hull_meV_per_atom": 27, "band_gap_eV": 0.0, "band_gap_with_spin_orbit_eV": 0.0, "magnetic_order": "none"}, "notes_on_the_results": {"notes": ["The valence and conduction bands overlap, by at least 0.28 eV.", "When HSE06 is made self-consistent with spin–orbit coupling, any gap is still under 0.05 eV.", "The remaining notes are on the crystal's structure and ground state.", "The crystal lies 27 meV per atom above another structure of this formula, a measured one (COD 9008882) in space group Pbca."]}, "run_times": {"this_property": ["HSE06 single point with band energies (4 atoms, 144 k-points, bands at 8 k-points): 8 s on 16 vCPUs (AMD EPYC).", "HSE06+SOC single point with band energies (4 atoms, 144 k-points, bands at 3 k-points): 4.0 min on 16 vCPUs (Intel Xeon).", "Together these used 65 vCPU-minutes."]}}